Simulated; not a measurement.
{"formula": "Yb2Ru3RhSi4", "space_group": "P-4m2", "property": "plasma frequency and Fermi velocity", "method": {"name": "r²SCAN", "program": "The DFT code and BoltzTraP2 26.3.1", "known_error": "In our tests on 28 metals, its plasma frequencies missed the measured ones by 13% in the median and were mostly too high, most of all in the magnets Fe and FeSn, at 1.7 and 2.6 times the measured."}, "notes": ["BoltzTraP2 interpolated the bands from 312 irreducible k-points. The sums over the Fermi surface are at 300 K, without spin–orbit coupling. The plasma frequency is Drude's, unscreened. All electrons are taken to have one mean free path λ, which isn't calculated. Correlations that make electrons heavier are left out.", "These are the figures of the magnetic order that is given, and can change much with that order.", "The remaining notes are on the crystal's structure and ground state.", "r²SCAN binds trivalent Yb too weakly, by about 0.6 eV for each Yb atom beyond its usual error, and divalent YbCl₂ by 0.4, in our tests against measurement. It also puts Yb's filled 4f levels too high, which narrows the gap of a compound of divalent Yb or closes it."], "caution": "The crystal's structure or ground state is in some doubt; see the notes after the results.", "structure": {"cell": {"a": 4.13, "c": 9.647}, "sites": [["Yb", "2g", 0, 0.5, 0.2473], ["Ru", "1a", 0, 0, 0], ["Ru", "1b", 0.5, 0.5, 0], ["Ru", "1c", 0.5, 0.5, 0.5], ["Rh", "1d", 0, 0, 0.5], ["Si", "2g", 0, 0.5, 0.6205], ["Si", "2g", 0, 0.5, 0.8825]], "relaxed_in": "r²SCAN", "starting_structure": "a guess, made by putting other elements into another crystal's structure, and relaxing or resizing it with learned potentials"}, "values": {"plasma_frequency_eV": 3.39, "rms_fermi_velocity_1e5_m_per_s": 2.35, "resistivity_times_mean_free_path_1e-16_ohm_m2": 14.7, "lowest_plasma_frequency_eV": 3.28, "highest_plasma_frequency_eV": 3.59, "resistivity_times_mean_free_path_along_best_axis_1e-16_ohm_m2": 14.5, "resistivity_times_mean_free_path_along_worst_axis_1e-16_ohm_m2": 14.8, "spin_polarisation_of_current_percent": 46}, "ground_state": {"method": "r²SCAN", "program": "dft", "energy_above_hull_meV_per_atom": 3, "magnetic_order": "ferromagnetic", "kind_of_order_is_decided_in_this_method": false}, "notes_on_the_results": {"notes": ["The plasma frequency is 3.28 eV in the ab plane and 3.59 along c, with a root mean square of 3.39.", "The resistivity times λ is 14.8 × 10⁻¹⁶ Ω m² in the ab plane and 14.5 along c, with a harmonic mean of 14.7.", "The mean plasma frequency is 2.89 eV for the majority spin and 1.77 eV for the minority spin, which add in squares. In these sums the two spins have 0.23 and 1.08 states per eV and atom, with root-mean-square velocities of 4.81 and 1.35 × 10⁵ m/s. With one relaxation time, the current's spin polarisation is 46%, in favour of the majority spin.", "The remaining notes are on the crystal's structure and ground state.", "The magnetic order is undecided, since the lowest states are too close to rank with confidence. DFT often gives a metal weak moments that the real one lacks, so this one's may not be real.", "Spin–orbit coupling takes the ground state's density of states at the Fermi level from 1.12 to 1.38 per eV per atom. So large a change may come from a sharp peak, and is then unreliable.", "Spin–orbit coupling takes the ground state's largest spin moment from 0.34 to 0.22 μB."]}, "run_times": {"this_property": ["r²SCAN single point with band energies, 5 runs (10 atoms, 576 k-points, spin-polarised): from 30 s (bands at 56 k-points) to 2.6 min (bands at 312 k-points) on 16 vCPUs (Intel Xeon), summing to 6.3 min.", "BoltzTraP2, band interpolation and Boltzmann transport, 3 runs (10 atoms, 26 bands): from 11 s (126 irreducible k-points) to 19 s (312 irreducible k-points) on 4 vCPUs (AMD EPYC), summing to 44 s.", "Together these used 1.7 vCPU-hours."]}}